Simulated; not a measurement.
{"formula": "C10H6Cl3NO2S", "space_group": "P-1", "property": "relaxed structure and formation energy", "method": {"name": "r²SCAN+rVV10", "program": "dft", "known_error": "On molecular and organic crystals with hydrogen in our tests, none with a Hubbard U, it put 14 formation energies 0.1 eV per atom below their measured enthalpies, and made volumes 5% too small, on average. Its competing phases and elements may have used any of our builds. Put on one zero, their energies agreed within 0.13 meV per atom in nine of ten, but about one magnetic run in fifty ended in another state."}, "notes": ["The hull is built from a list of measured and predicted phases of these elements, in the same method. Most of those were relaxed by a learned potential and then loosely by DFT, which in a few left the potential's cell as it was.", "The formation energy leaves out zero-point energy, which matters with so much hydrogen.", "The cohesive energy is relative to free atoms, and not to free molecules.", "An organic compound can lie far above the hull and still keep, since its bonds change only over high barriers.", "The groups are judged by their atoms' distances, and leave out bonds to metals.", "A label such as C1 counts that element's sites, in the structure's order.", "The formation energy is relative to graphite, H₂ molecules, O₂ molecules, N₂ molecules, orthorhombic S₈ and Cl₂ molecules.", "Our list of phases has no other structure of this formula, so none was compared."], "caution": "Some of these results are doubtful; see the notes after them.", "structure": {"cell": {"a": 5.493, "b": 8.468, "c": 12.141, "alpha": 97.44, "beta": 89.58, "gamma": 91.64}, "sites": [["C", "2i", 0.0156, 0.3563, 0.2262], ["C", "2i", 0.0516, 0.2823, 0.1109], ["C", "2i", 0.0716, 0.7538, 0.0813], ["C", "2i", 0.0815, 0.8397, 0.2673], ["C", "2i", 0.1021, 0.6851, 0.9718], ["C", "2i", 0.1107, 0.0824, 0.7727], ["C", "2i", 0.1265, 0.1328, 0.8888], ["C", "2i", 0.1641, 0.3785, 0.4087], ["C", "2i", 0.1946, 0.7405, 0.1783], ["C", "2i", 0.3607, 0.3121, 0.4731], ["H", "2i", -0.0176, 0.3522, 0.4396], ["H", "2i", 0.1854, 0.5072, 0.409], ["H", "2i", 0.2483, 0.6034, 0.9488], ["H", "2i", 0.3373, 0.1833, 0.4705], ["H", "2i", 0.3518, 0.3651, 0.56], ["H", "2i", 0.4602, 0.6603, 0.5603], ["O", "2i", 0.1403, 0.5484, 0.7443], ["O", "2i", 0.1784, 0.3055, 0.2943], ["N", "2i", 0.2881, 0.0888, 0.9558], ["S", "2i", 0.2935, 0.1567, 0.0869], ["Cl", "2i", 0.1667, 0.8564, 0.402], ["Cl", "2i", 0.3001, 0.9544, 0.6978], ["Cl", "2i", 0.4361, 0.6243, 0.1944]], "relaxed_in": "r²SCAN+rVV10", "before_relaxation": {"source": "a measured one from the Crystallography Open Database", "space_group": "P-1", "cell": {"a": 5.671, "b": 8.698, "c": 12.308, "alpha": 96.96, "beta": 90.17, "gamma": 90.25}, "sites": [["C", "2i", 0.013, 0.3551, 0.2236], ["C", "2i", 0.0479, 0.282, 0.1095], ["C", "2i", 0.0732, 0.7541, 0.08], ["C", "2i", 0.0823, 0.8387, 0.263], ["C", "2i", 0.1028, 0.6863, 0.9718], ["C", "2i", 0.1071, 0.0864, 0.7764], ["C", "2i", 0.123, 0.1352, 0.8916], ["C", "2i", 0.1609, 0.3723, 0.4042], ["C", "2i", 0.192, 0.742, 0.1752], ["C", "2i", 0.3548, 0.3078, 0.4669], ["H", "2i", 0.0095, 0.3485, 0.4348], ["H", "2i", 0.1768, 0.484, 0.409], ["H", "2i", 0.2272, 0.6184, 0.9549], ["H", "2i", 0.3404, 0.197, 0.4603], ["H", "2i", 0.3446, 0.3493, 0.5427], ["H", "2i", 0.4958, 0.6645, 0.5618], ["O", "2i", 0.1369, 0.5532, 0.7482], ["O", "2i", 0.1735, 0.3048, 0.2913], ["N", "2i", 0.2811, 0.0918, 0.9576], ["S", "2i", 0.2863, 0.1568, 0.0874], ["Cl", "2i", 0.1717, 0.8558, 0.3958], ["Cl", "2i", 0.2936, 0.9613, 0.7039], ["Cl", "2i", 0.4326, 0.6277, 0.1916]]}}, "values": {"formation_energy_eV_per_atom": -0.159, "energy_above_hull_meV_per_atom": 317, "cohesive_energy_eV_per_atom": 4.88, "band_gap_eV": 1.51, "gap_is_direct": false, "least_direct_gap_eV": 1.54, "density_g_per_cm3": 1.84, "volume_Å3_per_atom": 12.17, "magnetic_order": "none", "covalent_groups_of_non_metals_per_formula_unit": {"C10H6Cl3NO2S": 1}, "dimensions_of_bonding": 0, "is_polar": false, "nearest_neighbours_Å": {"C–H": 1.09, "C–O": 1.21, "C–N": 1.3, "C–C": 1.38, "N–S": 1.62, "C–Cl": 1.69}, "neighbours": {"C1": "2 O at 1.21 and 1.34 Å and 1 C at 1.47 Å", "C2": "2 C at 1.38 and 1.47 Å (120° apart) and 1 S at 1.73 Å", "C3": "3 C (1 at 1.38, 1 at 1.39 and 1 at 1.48 Å)", "C4, C6 and C9": "2 C at 1.38 to 1.43 Å (107 to 110° apart) and 1 Cl at 1.69 to 1.70 Å", "C5": "1 H at 1.09 Å and 2 C at 1.38 and 1.39 Å (C–C–C 121°)", "C7": "1 N at 1.30 Å and 2 C at 1.42 and 1.48 Å", "C8": "2 H at 1.09 Å (109° apart), 1 O at 1.45 Å and 1 C at 1.50 Å (O–C–C 108°)", "C10": "3 H at 1.09 Å and 1 C at 1.50 Å", "H1, H2, H3, H4, H5 and H6": "1 C at 1.09 Å", "O1": "1 C at 1.21 Å", "O2": "2 C at 1.34 and 1.45 Å (115° apart)", "N": "1 C at 1.30 Å and 1 S at 1.62 Å (C–N–S 122°)", "S": "1 N at 1.62 Å and 1 C at 1.73 Å (N–S–C 107°)", "Cl1, Cl2 and Cl3": "1 C at 1.69 to 1.70 Å"}, "lowest_mixture_of_other_formulas": [{"formula": "C", "share_of_atoms": 0.391}, {"formula": "NH4(HCl)3Cl", "space_group": "R3c", "share_of_atoms": 0.348, "formation_energy_eV_per_atom": -0.674, "structure_is_by_analogy": true}, {"formula": "CO2", "space_group": "Pa-3", "share_of_atoms": 0.13, "formation_energy_eV_per_atom": -1.384, "structure_is_from": "the Materials Project"}, {"formula": "NH4Cl", "space_group": "P-43m", "share_of_atoms": 0.087, "formation_energy_eV_per_atom": -0.706, "structure_is_from": "the Materials Project"}, {"formula": "S", "share_of_atoms": 0.043}], "energy_above_that_mixture_meV_per_atom": 317}, "measured": ["Measured at 299 K: a = 5.671 Å, b = 8.698 Å, c = 12.308 Å, α = 96.96°, β = 90.17° and γ = 90.25° (Journal of Organic Chemistry, 2005; COD 4020625). The relaxed volume is 7.1% smaller. In the measured cell, the relaxed fractional coordinates put every atom but H within 0.10 Å of its measured place, and every H within 0.25 Å. A measured place of H is often rough, above all where it was found with X-rays, which hardly see H and put it too near the atom that it is bonded to.", "Measured: volume 13.10 Å³/atom (299 K, diffraction)."], "notes_on_the_results": {"notes": ["DFT reaches this structure both by itself and after a learned potential has taken the relaxation's first steps. No distortion of lower symmetry was looked for, except any that an order of spins or orbitals brings, so the crystal may be unstable against one.", "Its volume ends 7% smaller than in the measured structure from which it began. The calculation leaves out thermal and zero-point expansion.", "The strongest bonds, judged by their lengths, form separate C₁₀H₆O₂NSCl₃ groups, and the shortest contact between those is H–H at 2.26 Å. Between atoms other than H it is O–Cl at 2.93 Å.", "No moments survive from a start with parallel spins.", "The band gap is indirect, from the zone-boundary point k = (0, 0, 0.5) to the zone-boundary point k = (0, 0.5, 0). The least direct gap lies at the zone-boundary point k = (0, 0.5, 0). Here k is in the reciprocal axes of the conventional cell.", "In our tests on crystals of molecules, so narrow a gap in r²SCAN+rVV10 was typically 25 to 40% narrower than HSE06's, which may itself be too narrow."]}, "run_times": {"relaxation_and_ground_state": ["The learned potential PET-MAD, first guess at the structure, which DFT may not use (46 atoms): 20 s on 4 vCPUs (Intel Xeon).", "r²SCAN+rVV10 single point, 2 runs (46 atoms, 16 k-points, spin-polarised): 11 to 14 s each on 16 vCPUs (AMD EPYC).", "r²SCAN+rVV10 relaxation, 5 runs (46 atoms): from 11 s (20 k-points, 2 steps) to 27 s (80 k-points, 2 steps) on 16 vCPUs (AMD EPYC), summing to 1.7 min.", "r²SCAN+rVV10 single point with band energies, 2 runs (46 atoms, 20 k-points): 12 s (bands at 22 k-points) and 19 s (bands at 52 k-points) on 16 vCPUs (AMD EPYC).", "Together these used 44 vCPU-minutes."]}}